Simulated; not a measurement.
{"material": "amorphous Ga₀.₇Ti₀.₃O₁N₀.₄₃ on monolayer MoS₂", "family": "amorphous insulators on monolayer channels", "design": {"channel": "MoS2", "host": "Ga", "guest": "Ti", "share": 0.3, "nitrogen": 0.3}, "what": "one periodic stack of amorphous Ga₀.₇Ti₀.₃O₁N₀.₄₃ and monolayer MoS₂, with two interfaces", "formula": "Ga38Mo12Ti16H8N24O57S24", "method": "A stack is periodic, with one perfect trigonal prismatic sheet of 12 formula units between the two faces of a film of the insulator. The film was melted and quenched alone by the learned potential PET-MAD, with every mass set to 25 u, and four hydrogens on each face, which extra anions balance (two H₂O in an oxide). Restraints kept it within 21 Å, the anions apart, and each hydrogen on an anion near its face. That potential, with D3's dispersion, laid the sheet on the film and set the stack's height. Then r²SCAN+rVV10 relaxed its atoms for up to about eight steps at Γ, and r²SCAN at one other k-point lined up the sheet and the film's middle by the potentials at their atoms. The insulator's edges are medians over 6 cells of the glass alone, which PET-MAD quenched and r²SCAN relaxed. They are from PBE0 with 1/ε∞ of exact exchange, in one snapshot of PET-MAD's zero-point and 300 K vibrations. The sheet is cut from the 2H crystal, as r²SCAN+rVV10 relaxes that. Its edges are the free sheet's in HSE06, each moved as spin–orbit coupling moves r²SCAN's. The code is our DFT code, but for the crystal, the spin–orbit shifts and the glass's ε∞, which are VASP's.", "check_against_measurements": {"summary": "This method failed its check, against 20 barriers for holes by photoemission on MoS₂ and WS₂ of one or more layers. A change of insulator was 1.31 eV off (root mean square), where 0.5 was allowed and predicting no change gives 1.28. The values were 1.0 eV off, and the worst, one each of TiO₂ and ZnO, 2.5 eV. Three changes of channel on silica were 0.95 eV off, against 0.57. Six conduction edges by internal photoemission were from 0.4 eV too low to 1.4 eV too high. These figures are from before hydrogen was tethered to the anions in the melt. The channel's gap, which the barrier for electrons subtracts, is unchecked, as are the density, the permittivity and the bonds.", "properties": {}}, "caveats": ["The barriers rest on the dipoles of the film's faces, which the potential and the assumed amount of hydrogen set, and the standard errors leave that out. The potential feels no long-range field, and nothing keeps a film unpolarised. So a stack's barriers are for the film's middle, between faces whose own can differ by 2 eV. An insulator that is grown on a sheet may meet it quite differently, and its screening of the sheet's gap isn't included.", "A stack has a gap if r²SCAN gives it over 0.3 eV at its one k-point. The others are averaged in, and the mean is unsound if they are the majority.", "By our own rule, a cell is partly crystallised if its cations' strongest Bragg peak is over half a perfect crystal's. Glassy ones have 0.15 to 0.4 of it, and some lie between.", "The hybrid's gaps of these glasses can miss those of real films by about 2 eV either way. Silica's is 9.9 eV against a measured 8.9 (Afanas'ev and Stesmans, 2000).", "The quick quench leaves defects in some films, such as molecules of water, or silicon with under four anions."], "this_stack": {"electron_barrier_ev": 0.692, "hole_barrier_ev": 1.371, "r2scan_gap_at_one_k_point_ev": 0.033}, "mean_of_all_stacks": {"electron_barrier_ev": 0.887, "hole_barrier_ev": 1.184, "percent_with_a_gap": 87.5}, "partly_crystallised": false, "strongest_bragg_peak_of_the_cations": 0.272, "closest_pair_across_without_hydrogen": {"atoms": "S–O", "angstrom": 3.05}, "hydrogens_on_no_anion": 0, "oxygens_with_two_or_more_hydrogens": 0, "quench_ps": 15.3, "structure_from_learned_potential": {"lattice_angstrom": [[11.0, 0.0, 0.0], [-5.5, 9.526, 0.0], [0.0, 0.0, 25.75]], "sites_fractional": [["Mo", 0.1701, 0.6641, 0.0576], ["S", 0.8388, 0.3333, 0.9991], ["S", 0.8385, 0.3337, 0.1199], ["Mo", 0.3401, 0.0001, 0.0575], ["S", 0.0033, 0.665, 0.998], ["S", 0.0066, 0.667, 0.1192], ["Mo", 0.1728, 0.1676, 0.0591], ["S", 0.838, 0.8334, 0.9989], ["S", 0.8397, 0.8333, 0.1195], ["Mo", 0.3385, 0.4999, 0.0591], ["S", 0.0048, 0.1665, 0.9994], ["S", 0.0056, 0.1668, 0.1201], ["Mo", 0.5067, 0.8325, 0.0579], ["S", 0.1711, 0.4974, 0.9982], ["S", 0.1719, 0.501, 0.1191], ["Mo", 0.5059, 0.334, 0.0596], ["S", 0.1718, 0.0003, 0.9981], ["S", 0.1752, 0.0003, 0.1178], ["Mo", 0.6722, 0.6662, 0.0593], ["S", 0.34, 0.3343, 0.9991], ["S", 0.3389, 0.3345, 0.1198], ["Mo", 0.8384, 0.9996, 0.0595], ["S", 0.506, 0.665, 0.9982], ["S", 0.5055, 0.6671, 0.1194], ["Mo", 0.6727, 0.1668, 0.0593], ["S", 0.3388, 0.8321, 0.9972], ["S", 0.3376, 0.83, 0.1164], ["Mo", 0.8384, 0.4995, 0.0594], ["S", 0.5076, 0.169, 0.9986], ["S", 0.5047, 0.1656, 0.1194], ["Mo", 0.0052, 0.8325, 0.0586], ["S", 0.672, 0.4997, 0.9991], ["S", 0.6724, 0.5005, 0.1199], ["Mo", 0.0049, 0.3332, 0.0595], ["S", 0.6739, 0.0013, 0.9986], ["S", 0.6707, 0.9988, 0.1195], ["N", 0.8877, 0.1292, 0.3585], ["N", 0.2616, 0.2099, 0.883], ["O", 0.0267, 0.4549, 0.7387], ["O", 0.4355, 0.7555, 0.6201], ["O", 0.2655, 0.0958, 0.5601], ["O", 0.4833, 0.2276, 0.4675], ["O", 0.3818, 0.7284, 0.4425], ["Ga", 0.1976, 0.53, 0.6976], ["Ga", 0.7002, 0.9967, 0.3702], ["O", 0.2817, 0.5727, 0.2438], ["Ga", 0.5193, 0.1666, 0.3386], ["N", 0.6234, 0.8885, 0.7636], ["Ga", 0.1673, 0.2813, 0.7626], ["Ti", 0.8264, 0.0769, 0.6243], ["Ga", 0.7221, 0.5886, 0.8299], ["Ti", 0.867, 0.6406, 0.4822], ["O", 0.0009, 0.1079, 0.6433], ["O", 0.4764, 0.4178, 0.5307], ["O", 0.662, 0.998, 0.4887], ["O", 0.0949, 0.7257, 0.7993], ["Ga", 0.9833, 0.2384, 0.299], ["N", 0.9661, 0.1617, 0.7679], ["Ga", 0.6803, 0.6611, 0.6991], ["O", 0.0768, 0.8487, 0.5066], ["O", 0.7402, 0.2658, 0.4903], ["O", 0.9432, 0.2263, 0.4573], ["Ga", 0.4642, 0.649, 0.3827], ["Ti", 0.3426, 0.7491, 0.2677], ["Ga", 0.9456, 0.5025, 0.641], ["N", 0.6566, 0.3145, 0.291], ["O", 0.7991, 0.5324, 0.7728], ["N", 0.8451, 0.8235, 0.7132], ["Ga", 0.0039, 0.8394, 0.6787], ["Ga", 0.2494, 0.6728, 0.5906], ["O", 0.9997, 0.6127, 0.3571], ["Ti", 0.4813, 0.7054, 0.7721], ["N", 0.6586, 0.8047, 0.3658], ["N", 0.1213, 0.5088, 0.6262], ["O", 0.9353, 0.9885, 0.5144], ["Ti", 0.9401, 0.9207, 0.2629], ["Ti", 0.4606, 0.8512, 0.504], ["O", 0.3948, 0.3395, 0.2639], ["O", 0.0417, 0.9064, 0.6095], ["N", 0.2143, 0.4747, 0.5131], ["N", 0.9827, 0.4129, 0.2955], ["O", 0.3273, 0.076, 0.3076], ["Ga", 0.3878, 0.8554, 0.6687], ["Ga", 0.8112, 0.7597, 0.3669], ["Ti", 0.3421, 0.1025, 0.7252], ["O", 0.4536, 0.5157, 0.4322], ["Ga", 0.6208, 0.7545, 0.2901], ["O", 0.9844, 0.5434, 0.4773], ["Ti", 0.4411, 0.2351, 0.537], ["O", 0.7498, 0.8878, 0.5994], ["O", 0.2173, 0.297, 0.5883], ["O", 0.0904, 0.4415, 0.4084], ["N", 0.4825, 0.0441, 0.6888], ["N", 0.1487, 0.1367, 0.8799], ["Ti", 0.83, 0.4559, 0.3322], ["Ti", 0.1719, 0.1373, 0.6182], ["N", 0.3245, 0.6841, 0.3439], ["N", 0.4708, 0.3043, 0.365], ["Ga", 0.564, 0.432, 0.3066], ["Ga", 0.423, 0.412, 0.681], ["Ga", 0.1263, 0.5434, 0.3458], ["Ti", 0.2311, 0.9028, 0.5509], ["Ga", 0.8764, 0.2635, 0.7329], ["Ti", 0.0519, 0.2284, 0.3982], ["Ga", 0.6678, 0.5007, 0.5805], ["O", 0.8948, 0.7848, 0.4326], ["N", 0.2505, 0.742, 0.5247], ["Ga", 0.8495, 0.0961, 0.5091], ["Ga", 0.4293, 0.418, 0.7979], ["O", 0.1914, 0.79, 0.2872], ["Ti", 0.5622, 0.0952, 0.4615], ["Ti", 0.8921, 0.3668, 0.445], ["Ga", 0.7657, 0.2835, 0.5628], ["O", 0.7639, 0.7784, 0.2497], ["O", 0.3753, 0.922, 0.2231], ["O", 0.7841, 0.0881, 0.6933], ["Ga", 0.5684, 0.0277, 0.7544], ["O", 0.8561, 0.7, 0.8729], ["O", 0.3712, 0.73, 0.8294], ["O", 0.5178, 0.7037, 0.5282], ["N", 0.5431, 0.0306, 0.3823], ["Ga", 0.405, 0.5235, 0.5022], ["O", 0.2496, 0.8373, 0.6187], ["Ga", 0.8185, 0.9684, 0.7399], ["Ga", 0.0355, 0.9562, 0.4613], ["N", 0.5828, 0.2932, 0.5883], ["Ga", 0.0985, 0.8097, 0.3461], ["Ga", 0.9826, 0.5988, 0.753], ["O", 0.6703, 0.1164, 0.6076], ["N", 0.9772, 0.8769, 0.3285], ["O", 0.7427, 0.572, 0.3372], ["Ga", 0.2959, 0.2229, 0.3262], ["O", 0.7182, 0.5053, 0.4501], ["O", 0.2718, 0.43, 0.8082], ["N", 0.5132, 0.5554, 0.7381], ["O", 0.9379, 0.102, 0.2477], ["O", 0.5452, 0.3013, 0.7108], ["O", 0.5305, 0.8427, 0.2682], ["Ga", 0.2444, 0.9585, 0.2507], ["O", 0.7871, 0.3402, 0.3865], ["Ga", 0.1029, 0.3674, 0.5721], ["O", 0.9792, 0.655, 0.6835], ["O", 0.3246, 0.2131, 0.6635], ["Ga", 0.6552, 0.3468, 0.769], ["O", 0.1177, 0.1175, 0.4242], ["O", 0.2164, 0.8683, 0.4017], ["N", 0.3248, 0.7164, 0.7242], ["Ti", 0.185, 0.5938, 0.4737], ["Ga", 0.534, 0.3938, 0.4291], ["Ga", 0.5733, 0.7165, 0.5967], ["O", 0.3922, 0.9956, 0.7827], ["O", 0.1755, 0.9608, 0.7093], ["O", 0.8051, 0.3389, 0.6767], ["O", 0.4255, 0.0089, 0.5205], ["Ga", 0.3658, 0.8481, 0.3875], ["O", 0.584, 0.6499, 0.8321], ["O", 0.3084, 0.2265, 0.768], ["Ga", 0.3151, 0.4493, 0.279], ["N", 0.1752, 0.3045, 0.3273], ["O", 0.5743, 0.3963, 0.8245], ["O", 0.8469, 0.4764, 0.581], ["O", 0.4932, 0.5683, 0.3142], ["O", 0.0884, 0.9499, 0.2258], ["Ga", 0.8872, 0.8499, 0.5658], ["Ti", 0.612, 0.2147, 0.6525], ["N", 0.5834, 0.565, 0.6344], ["O", 0.7121, 0.2139, 0.7748], ["N", 0.9097, 0.2256, 0.5675], ["Ga", 0.277, 0.7995, 0.7846], ["O", 0.2364, 0.3845, 0.6991], ["N", 0.7855, 0.6665, 0.5413], ["H", 0.0148, 0.4567, 0.2595], ["H", 0.9577, 0.1312, 0.2112], ["H", 0.4402, 0.9689, 0.195], ["H", 0.6581, 0.2869, 0.2532], ["H", 0.3037, 0.6384, 0.8433], ["H", 0.9463, 0.7173, 0.8599], ["H", 0.5924, 0.6954, 0.8653], ["H", 0.9503, 0.1611, 0.8072]]}, "structure_after_r2scan": {"lattice_angstrom": [[11.0, 0.0, 0.0], [-5.5, 9.526, 0.0], [0.0, 0.0, 25.75]], "sites_fractional": [["Mo", 0.2142, 0.6232, 0.0612], ["S", 0.8809, 0.2909, 0.001], ["S", 0.8812, 0.2904, 0.1222], ["Mo", 0.3814, 0.9564, 0.0608], ["S", 0.047, 0.6234, 0.0009], ["S", 0.0483, 0.6243, 0.1221], ["Mo", 0.215, 0.1244, 0.0612], ["S", 0.8809, 0.7906, 0.001], ["S", 0.8813, 0.7901, 0.1221], ["Mo", 0.3811, 0.4569, 0.0615], ["S", 0.0471, 0.1238, 0.0012], ["S", 0.048, 0.1251, 0.1217], ["Mo", 0.5482, 0.79, 0.0611], ["S", 0.2147, 0.4569, 0.0008], ["S", 0.2143, 0.457, 0.122], ["Mo", 0.5477, 0.2906, 0.0617], ["S", 0.2143, 0.9569, 0.0006], ["S", 0.2154, 0.9575, 0.1207], ["Mo", 0.7147, 0.6238, 0.0617], ["S", 0.382, 0.2911, 0.0009], ["S", 0.3807, 0.2901, 0.1222], ["Mo", 0.8808, 0.9566, 0.0617], ["S", 0.5482, 0.6231, 0.0008], ["S", 0.5477, 0.6238, 0.1221], ["Mo", 0.715, 0.1235, 0.0615], ["S", 0.3811, 0.7895, 0.0004], ["S", 0.3815, 0.7891, 0.121], ["Mo", 0.881, 0.4573, 0.0617], ["S", 0.5486, 0.1245, 0.0009], ["S", 0.5479, 0.123, 0.1217], ["Mo", 0.0474, 0.7903, 0.0613], ["S", 0.7143, 0.457, 0.0012], ["S", 0.7144, 0.4572, 0.1223], ["Mo", 0.0478, 0.2912, 0.0613], ["S", 0.7151, 0.9572, 0.0008], ["S", 0.7139, 0.9563, 0.1221], ["N", 0.8873, 0.1523, 0.3552], ["N", 0.2314, 0.1341, 0.8824], ["O", 0.0063, 0.4571, 0.7397], ["O", 0.4141, 0.7493, 0.622], ["O", 0.2491, 0.1006, 0.5602], ["O", 0.4703, 0.2332, 0.4639], ["O", 0.3586, 0.682, 0.4469], ["Ga", 0.174, 0.5323, 0.6973], ["Ga", 0.698, 0.0267, 0.369], ["O", 0.2809, 0.6056, 0.2485], ["Ga", 0.5282, 0.2001, 0.3329], ["N", 0.6011, 0.8885, 0.7615], ["Ga", 0.1464, 0.2807, 0.7634], ["Ti", 0.8098, 0.0801, 0.6237], ["Ga", 0.7054, 0.5913, 0.8289], ["Ti", 0.8683, 0.6557, 0.4826], ["O", 0.9858, 0.117, 0.6422], ["O", 0.4727, 0.424, 0.5278], ["O", 0.6484, 0.0022, 0.4828], ["O", 0.075, 0.7277, 0.7987], ["Ga", 0.9901, 0.2732, 0.2996], ["N", 0.9453, 0.1627, 0.7683], ["Ga", 0.663, 0.654, 0.6985], ["O", 0.0694, 0.8582, 0.504], ["O", 0.7189, 0.2665, 0.4912], ["O", 0.9234, 0.2438, 0.4553], ["Ga", 0.462, 0.673, 0.386], ["Ti", 0.3389, 0.7802, 0.2733], ["Ga", 0.9265, 0.506, 0.6393], ["N", 0.6618, 0.3539, 0.2856], ["O", 0.7776, 0.5349, 0.771], ["N", 0.8241, 0.8228, 0.7131], ["Ga", 0.9838, 0.8423, 0.6782], ["Ga", 0.234, 0.6736, 0.5887], ["O", 0.9996, 0.6441, 0.3597], ["Ti", 0.4611, 0.7063, 0.7693], ["N", 0.6553, 0.833, 0.3676], ["N", 0.1021, 0.5119, 0.6256], ["O", 0.9205, 0.9957, 0.5122], ["Ti", 0.9362, 0.9497, 0.2624], ["Ti", 0.4402, 0.8481, 0.4951], ["O", 0.3963, 0.3766, 0.2629], ["O", 0.0194, 0.912, 0.6101], ["N", 0.2042, 0.4644, 0.5151], ["N", 0.9932, 0.4493, 0.2959], ["O", 0.3341, 0.1108, 0.2996], ["Ga", 0.3676, 0.8565, 0.6673], ["Ga", 0.8048, 0.7842, 0.3676], ["Ti", 0.3257, 0.1064, 0.7239], ["O", 0.469, 0.533, 0.4313], ["Ga", 0.6161, 0.7879, 0.2928], ["O", 0.9784, 0.556, 0.4818], ["Ti", 0.4263, 0.2339, 0.5355], ["O", 0.7336, 0.8926, 0.5989], ["O", 0.2124, 0.3064, 0.5948], ["O", 0.0816, 0.46, 0.4085], ["N", 0.4635, 0.0436, 0.6883], ["N", 0.121, 0.0898, 0.8713], ["Ti", 0.8358, 0.4873, 0.3298], ["Ti", 0.1564, 0.1357, 0.6192], ["N", 0.3236, 0.7248, 0.3497], ["N", 0.4758, 0.3304, 0.3618], ["Ga", 0.5663, 0.4647, 0.3052], ["Ga", 0.3913, 0.4207, 0.6738], ["Ga", 0.1282, 0.5767, 0.3499], ["Ti", 0.2303, 0.9094, 0.5462], ["Ga", 0.8568, 0.2649, 0.7324], ["Ti", 0.0418, 0.2493, 0.3994], ["Ga", 0.6491, 0.5034, 0.5778], ["O", 0.8872, 0.7956, 0.4318], ["N", 0.2411, 0.7429, 0.5219], ["Ga", 0.8358, 0.1054, 0.5059], ["Ga", 0.4102, 0.4145, 0.7936], ["O", 0.183, 0.8159, 0.2864], ["Ti", 0.5464, 0.1008, 0.4587], ["Ti", 0.8653, 0.3865, 0.4466], ["Ga", 0.7487, 0.2838, 0.5634], ["O", 0.7561, 0.8173, 0.249], ["O", 0.3614, 0.9338, 0.2191], ["O", 0.7659, 0.0895, 0.6929], ["Ga", 0.5485, 0.0296, 0.754], ["O", 0.836, 0.6816, 0.8766], ["O", 0.3495, 0.7218, 0.8275], ["O", 0.5069, 0.7133, 0.5281], ["N", 0.5507, 0.0708, 0.3768], ["Ga", 0.4008, 0.5331, 0.4997], ["O", 0.2367, 0.8421, 0.615], ["Ga", 0.7995, 0.9693, 0.739], ["Ga", 0.0285, 0.9682, 0.4606], ["N", 0.5626, 0.2914, 0.5886], ["Ga", 0.0923, 0.8387, 0.3454], ["Ga", 0.9624, 0.6012, 0.752], ["O", 0.6541, 0.119, 0.608], ["N", 0.9685, 0.9035, 0.3275], ["O", 0.7416, 0.6023, 0.3365], ["Ga", 0.3001, 0.2517, 0.3242], ["O", 0.7285, 0.502, 0.4493], ["O", 0.2556, 0.4276, 0.8095], ["N", 0.4894, 0.5547, 0.7357], ["O", 0.9538, 0.1405, 0.2473], ["O", 0.5309, 0.2945, 0.7131], ["O", 0.5275, 0.8808, 0.2732], ["Ga", 0.2385, 0.981, 0.248], ["O", 0.793, 0.364, 0.3795], ["Ga", 0.0899, 0.3649, 0.5746], ["O", 0.9613, 0.6581, 0.6825], ["O", 0.3113, 0.2185, 0.6647], ["Ga", 0.6379, 0.3454, 0.7714], ["O", 0.0985, 0.1327, 0.4256], ["O", 0.2152, 0.9223, 0.3972], ["N", 0.304, 0.7187, 0.7235], ["Ti", 0.1709, 0.5783, 0.4744], ["Ga", 0.5388, 0.4067, 0.4281], ["Ga", 0.5569, 0.7224, 0.5967], ["O", 0.3732, 0.9946, 0.7829], ["O", 0.1577, 0.9662, 0.7071], ["O", 0.7885, 0.3415, 0.676], ["O", 0.4166, 0.0196, 0.5195], ["Ga", 0.3643, 0.891, 0.3965], ["O", 0.5821, 0.6664, 0.8286], ["O", 0.2875, 0.225, 0.7685], ["Ga", 0.3137, 0.4803, 0.2823], ["N", 0.1783, 0.3321, 0.3294], ["O", 0.5555, 0.401, 0.8244], ["O", 0.8262, 0.4766, 0.5798], ["O", 0.4905, 0.6008, 0.3161], ["O", 0.0795, 0.9682, 0.2236], ["Ga", 0.8708, 0.8577, 0.5643], ["Ti", 0.5929, 0.2176, 0.6529], ["N", 0.565, 0.5677, 0.6323], ["O", 0.6947, 0.2126, 0.7759], ["N", 0.8945, 0.2274, 0.5663], ["Ga", 0.2573, 0.7997, 0.7845], ["O", 0.2106, 0.3855, 0.7001], ["N", 0.7761, 0.6729, 0.5397], ["H", 0.0311, 0.4961, 0.2607], ["H", 0.9856, 0.1699, 0.2118], ["H", 0.4464, 0.9962, 0.2005], ["H", 0.6635, 0.3311, 0.2473], ["H", 0.2853, 0.6255, 0.8386], ["H", 0.9277, 0.7071, 0.8626], ["H", 0.6002, 0.7253, 0.8589], ["H", 0.9263, 0.1634, 0.8072]]}, "definitions": "The barrier for holes is the channel's valence edge less the insulator's, and that for electrons is the insulator's conduction edge less the channel's. By our own rule, the glass's valence edge passes over one filled level for every 20 anions, which in oxides usually puts it 0.2 to 0.7 eV under the highest, and with nitrogen can put it further. Its conduction edge passes over up to as many empty levels that are spread over fewer than ten atoms.", "run_times": ["r²SCAN and HSE06 on the channel in our DFT code, 2 runs (3 to 12 atoms): 8 to 30 s each on 16 vCPUs (AMD EPYC, Intel Xeon).", "melt, quench and vibrations of the glass with PET-MAD, 6 runs (122 atoms): 1,941 to 3,144 s each on 4 vCPUs (AMD EPYC).", "r²SCAN relaxation of the glass in our DFT code, 6 runs (122 atoms): 311 to 630 s each on 16 vCPUs (AMD EPYC, Intel Xeon).", "levels of the glass in our DFT code, once with HSE06 and twice with dielectric-dependent PBE0, 6 runs (122 atoms): 480 to 1,030 s each on 16 vCPUs (AMD EPYC, Intel Xeon).", "melt and quench of the film with PET-MAD, 16 runs (143 atoms): 1,013 to 3,450 s each on 4 vCPUs (AMD EPYC, Intel Xeon).", "relaxation of the sheet on the film with PET-MAD and D3, 16 runs (179 atoms): 455 to 919 s each on 4 vCPUs (AMD EPYC).", "r²SCAN+rVV10 relaxation of the stack in our DFT code, 16 runs (179 atoms): 74 to 144 s each on 16 vCPUs (AMD EPYC, Intel Xeon)."]}